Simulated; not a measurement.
{"formula": "InAsF6", "space_group": "R-3", "property": "point defect", "of": {"defect": "F vacancy"}, "method": {"name": "DD-RSH-CAM supercell at one k-point, with the atoms held where r²SCAN left them after a search in PBEsol, and corrected for its size", "program": "VASP 6.6.1, with our DFT code for the band gap and the permittivities, and pydefect 0.10.1 for the correction", "known_error": "Seven anion vacancies' levels were 0.2 eV from measured ones on average."}, "notes": ["Charges from +1 to −3 were calculated, in a supercell of 64 atoms whose images lie 10.0 Å apart. There, at one mean-value k-point, away from Γ, VASP relaxed nine defect structures with PBEsol, and then, with r²SCAN, the best at each charge that the defect held. A relaxation stops, often at its first step in the second functional, once it is predicted to gain under 4 meV more in the first or 8 meV in the second, and that gain is counted. One that runs out of steps may have up to 50 meV left. The size correction (after Kumagai and Oba) uses a static permittivity of 14 to 29 by axis.", "A charge more negative than −1 would be unusual for this defect, and isn't counted.", "Only the nearest neighbours are listed, so longer bonds may be left out.", "The remaining notes are on the crystal's structure and ground state.", "The gap of a halide in r²SCAN is typically 25 to 35% too narrow, by our tests."], "caution": "Some of these results are doubtful; see the notes after them.", "structure": {"cell": {"a": 7.447, "c": 7.561}, "sites": [["In", "3a", 0, 0, 0], ["As", "3b", 0, 0, 0.5], ["F", "18f", 0.0593, 0.2128, 0.6344]], "relaxed_in": "r²SCAN", "starting_structure": "a calculated one from the Materials Project"}, "values": {"host_band_gap_eV": 6.74, "stable_charges": [1, 0, -1], "further_charges_may_be_stable": true, "transition_levels": [{"charges": "+1/0", "above_valence_band_eV": 2.4, "below_conduction_band_eV": 4.34}, {"charges": "0/-1", "above_valence_band_eV": 3.02, "below_conduction_band_eV": 3.72}]}, "ground_state": {"method": "r²SCAN", "program": "our DFT code", "energy_above_hull_meV_per_atom": 279, "magnetic_order": "none"}, "notes_on_the_results": {"notes": ["VASP then ran DD-RSH-CAM on five of the defect's structures and on the perfect cell, with the atoms held. Those are the states that were stable in r²SCAN or might become so, and the hybrid hasn't tested any other charge. The valence-band top is the perfect cell's highest level, moved by r²SCAN's step from its k-point to the true top, and the gap of 6.7 eV is DD-RSH-CAM's by our DFT code. DD-RSH-CAM's share of exact exchange falls from 100% at short range to 39% at long range, which is the inverse of the crystal's electronic permittivity, and is half way between at 0.4 Å.", "The study in r²SCAN has these doubts. At a charge of −3, but for the move of the conduction-band bottom to HSE06's, electrons are bound hardly more deeply than in the perfect crystal, if at all, and may lie on the host. So that charge isn't counted. Whether a charge more negative than −1 is stable isn't known, since that turns on an energy that this method can't give. The hybrid ran only on its structures, so a level beside a charge of −3 isn't settled here either.", "As the Fermi level rises through the gap, the defect's charge seems to go from +1 to 0, then −1, then −3. (+1/0) lies 2.40 eV above the valence-band top and 4.34 eV below the conduction-band bottom. (0/−1) lies 3.02 eV above the valence-band top and 3.72 eV below the conduction-band bottom. (−1/−3) isn't settled, and came out 3.98 eV above the valence-band top and 2.76 eV below the conduction-band bottom. It takes more than one electron at once (negative U), and there the charge −2 lies 1.44 eV higher.", "Counting from the valence-band top, the study from r²SCAN's energies, in HSE06's gap of 4.8 eV, has (+1/0) at 0.95 eV; (0/−1) at 1.82 eV; (−1/−3) at 2.53 eV. That puts (+1/0) 3.82 eV, (0/−1) 2.96 eV and (−1/−3) 2.25 eV below HSE06's conduction-band bottom. Not all of that study's levels are settled.", "At a charge of +1, its nearest As (at first 1.74 Å away) moves about 0.25 Å outwards. At a charge of 0, with one unpaired electron and 76% of the atoms' spin on one In, its nearest As (at first 1.74 Å away) moves about 0.05 Å inwards. At a charge of −1, its nearest As (at first 1.74 Å away) moves about 0.2 Å inwards. At a charge of −3, one F atom nearby moves 1.1 Å, to lie between two empty sites, and then has 2 In at 2.25 to 2.36 Å, 1 As at 2.61 Å and 1 F at 2.69 Å, while one other F atom moves 0.7 Å.", "At a charge of −1, DD-RSH-CAM leaves a force of 2.2 eV/Å, net of any in the perfect cell, on an atom, so that state might gain up to some tenths of an eV by relaxing.", "At a charge of −3 the defect has more electrons than its kind usually holds. The extra electrons may be trapped on the host's atoms beside it, and no run shows whether they would be lower if trapped far away.", "In the study in r²SCAN, the last hole at a charge of +1 is bound hardly more deeply, if at all, than one that traps itself in the perfect crystal, which gains 1.58 eV with its self-interaction avoided. So it may belong or pass to the host, and that charge may not be stable. In our tests on seven alkali halides, DD-RSH-CAM's gap was within 0.45 eV of the measured one in five, and 0.8 and 1.3 eV too wide in the two fluorides. So this gap may be too wide, and levels may lie nearer one edge or both than is given."]}, "run_times": {"this_property": ["Our DFT code, r²SCAN DFPT permittivity and Born charges with their ground state (8 atoms, 81 k-points, further k-points of its own for the field's response): 8 s on 16 vCPUs (AMD EPYC).", "Our DFT code, RPA@r²SCAN dielectric matrix at one q-point with its ground state (8 atoms, 4 k-points, 1,087 empty bands, 150 eV screening cutoff): 7 s on 16 vCPUs (AMD EPYC).", "Our DFT code, DD-RSH-CAM single point (8 atoms, 54 k-points): 19 s on 16 vCPUs (AMD EPYC).", "Our DFT code, DD-RSH-CAM's screened stand-in single point with band energies (8 atoms, 54 k-points, bands at 2 k-points): 24 s on 16 vCPUs (AMD EPYC).", "Our DFT code, r²SCAN single point, 2 runs (8 atoms): 5 s (81 k-points) and 8 s (320 k-points) on 4 vCPUs (AMD EPYC).", "Our DFT code, HSE06 single point with band energies (8 atoms, 54 k-points, bands at 2 k-points): 19 s on 16 vCPUs (AMD EPYC).", "Our DFT code, r²SCAN single point with band energies (8 atoms, 160 k-points, bands at 4 k-points): 5 s on 4 vCPUs (AMD EPYC).", "Our DFT code, r²SCAN DFPT Γ-point phonons, permittivity and Born charges with their ground state (8 atoms, 81 k-points, further k-points of its own for the field's response): 23 s on 16 vCPUs (AMD EPYC).", "pydefect, finite-size charge corrections, 14 runs: 2 to 3 s each on 4 vCPUs (AMD EPYC), summing to 30 s.", "Its runs, timed or not, include those on the perfect crystal, and the semilocal search for the defect's structures."]}}